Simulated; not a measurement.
{"formula": "Bi2GeO5", "space_group": "Cm", "property": "band gap under pressure", "method": {"name": "r²SCAN, from cells of slightly less and more volume with the shape and atoms relaxed, at 0 K", "program": "dft", "known_error": "In our tests of r²SCAN on nine mostly stiff crystals without moments, the gap's dE/d ln V was on average 1.0 eV from the measured one and its dE/dP 7 meV per GPa, though a soft crystal's error per GPa can be many times that."}, "notes": ["The slopes leave out spin–orbit coupling, which can change them.", "The remaining notes are on the crystal's structure and ground state.", "With spin–orbit coupling a gap in r²SCAN is usually too narrow, so it needn't be nearer the real one than the gap without."], "caution": "Some of these results are doubtful; see the notes after them.", "values": {"gap_slope_with_pressure_meV_per_GPa": 47.3, "gap_slope_with_log_volume_eV": -1.7, "least_direct_gap_slope_with_log_volume_eV": 0.56, "hydrostatic_bulk_modulus_GPa": 35.9}, "structure": {"cell": {"a": 7.539, "b": 8.147, "c": 5.646, "beta": 131.39}, "sites": [["Bi", "4b", 0, 0.229, 0], ["Ge", "2a", 0.0919, 0, 0.614], ["O", "2a", 0.4076, 0, 0.8607], ["O", "2a", 0.9104, 0, 0.7181], ["O", "2a", 0.9328, 0, 0.2095], ["O", "4b", 0.1249, 0.233, 0.7007]], "relaxed_in": "r²SCAN", "starting_structure": "a calculated one from the Alexandria database"}, "ground_state": {"method": "r²SCAN", "program": "dft", "energy_above_hull_meV_per_atom": 117, "band_gap_eV": 2.41, "band_gap_with_spin_orbit_eV": 2.05, "magnetic_order": "none"}, "notes_on_the_results": {"notes": ["With 2% less and more volume (steps of 0.02 in ln V), and the shape and atoms relaxed, the pressure changes by +0.77 and −0.67 GPa, which is a bulk modulus of 35.9 GPa. Each 1% of volume changes a by 0.30%, b by −0.03% and c by 0.13%, and the angles too.", "The r²SCAN gap changes by +33 meV when squeezed and by −35 meV when stretched, so dE/d ln V is −1.70 eV and dE/dP is 47.3 meV per GPa.", "The least direct gap changes by −15 meV when squeezed and by +7 meV when stretched, so its dE/d ln V is 0.56 eV and its dE/dP is −15.6 meV per GPa. The two sides differ, so that slope is rough.", "A slope of under 1 eV in the volume is within the method's error, so even its sign is unsure.", "The remaining notes are on the crystal's structure and ground state.", "Another structure of this formula, one from the Materials Project in space group Cmc2_1, lies 109 meV per atom below the crystal.", "Without spin–orbit coupling, a wide gap in r²SCAN of an oxide of Bi is typically within about 10% of the measured edge of absorption."]}, "run_times": {"this_property": ["r²SCAN relaxation in a fixed cell, 7 runs (8 atoms, 300 k-points): from 11 s (2 steps) to 28 s (6 steps) on 16 vCPUs (AMD EPYC), summing to 2.0 min.", "r²SCAN single point with band energies, 3 runs (8 atoms, 4×4×4 k-mesh): from 10 s (bands at 62 k-points) to 11 s (bands at 77 k-points) on 4 vCPUs (AMD EPYC), summing to 31 s.", "Together these used 35 vCPU-minutes."]}}